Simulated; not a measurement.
{"step": "CHCO* → CH* + CO*", "face": "Ir(100)", "about": "Part of a network of reactions for the thermal atomic layer deposition of Ir on itself. The slab was cut from the crystal at rev-vdW-DF2's lattice (a = 3.859 Å), and is 7.7 Å thick, with its lowest 60% of atoms held. In rev-vdW-DF2 its surface energy is 22% above that of the lowest face that was tried, (111). In rev-vdW-DF2's tests of this slab with Cl, CO and an adatom, a finer k-mesh than the energies' moved an energy of adsorption by up to 0.009 eV (0.5%), a wider cell (where the site was the same) by 0.02 eV (0.9%), and more held layers by 0.06 eV (3.3%), where the percentages are of those energies' mean size. This face is as it was cut. A real clean Ir(100) takes on a denser, nearly hexagonal top layer, which many adsorbates undo, and which wasn't calculated.", "method": "Plane-wave PAW DFT in our DFT code. rev-vdW-DF2 made the structures and vibrations, from starts that learned potentials proposed, and r²SCAN+rVV10, optB88-vdW and RPBE are single points on those structures. optB88-vdW is close kin to rev-vdW-DF2, so their agreement shows little, and RPBE has no dispersion, so it binds large fragments too weakly. A star marks what is adsorbed. Each fragment is alone in its cell on a clean face, where a film that grows is crowded and rough. Energies are electronic, with no zero-point energy unless they say so. The slab is Ir80, with its lowest 48 atoms held, in a cell of 1.19 nm² by 22.5 Å, with a dipole correction. Its k-mesh is 2×2 shifted for structures and 3×3 shifted for energies, which are extrapolated from a Gaussian smearing of 0.2 eV. Each energy had a search for lower electronic states. rev-vdW-DF2's also tested for a magnet, and the other methods have spin only where it found one. Wavenumbers are with the slab held still, so by the reduced mass the stretch of a bond to one of its atoms is too low, by up to about half where that atom is much the lighter. Reactants and products are each at their lowest found, and apart, from runs that aren't among those timed here. Atoms count as bonded within 1.22 times the sum of their covalent radii plus 0.1 Å, and hollows of different stacking aren't told apart.", "search": "The learned potential PET-MAD began 18 scans and 40 guesses with the bonds half made, and refined the lowest, which it also tried at 24 other places. Another learned potential climbed from 32 copies of the lowest tops. DFT tried 2 of the lowest paths, and a lower one may exist. Moves between sites and conformers are taken to be faster than the step. One calculator jumped between all these structures, which is the likely cause of any warning on its trajectory's energy.", "known_errors": ["Against 15 barriers of small molecules on Ru, Rh, Ir and NiAl, derived from measurements (three are those of functionals that match molecular beams, one of them RPBE), the mean absolute error was 0.41 eV (46% of the mean size) in rev-vdW-DF2, 0.50 (55%) in r²SCAN+rVV10, 0.35 (39%) in optB88-vdW and 0.16 (18%) in RPBE. On average rev-vdW-DF2 put the 7 from the gas 0.56 eV (77%) too low, the 5 splittings on the surface 0.29 eV (31%) too low and the 3 recombinations 0.28 eV (22%) too high. In rev-vdW-DF2, 29 differences between them of over 0.2 eV (0.87 on average) were 58% off, and 86% had the right sign. So rev-vdW-DF2 missed our pass mark (0.2 eV and 25%, with differences under 50% off and 85% right in sign). RPBE met it. Trends between faces are barely tested. No measured case had a halogen, a precursor or a large ligand, or was on Mo or a silicide.", "A random 162 steps were searched again on PET-MAD alone, about three times as hard and from another seed. In rev-vdW-DF2 its top was over 0.1 eV lower (about 14% of a typical barrier) in 24, and that much higher in 11. Only 10 of the lower ones were converged saddles that lead to the products, and those were at most 0.5 eV lower.", "As a test of the program alone, VASP made r²SCAN+rVV10 single points on the same structures for 1099 steps of smaller fragments without spin. Its barriers differed from our DFT code's by a mean 0.004 eV (0.6% of their mean size), and by at most 0.03."], "outcome": "The top is a saddle that was converged on DFT's forces, with a negative curvature along its mode. DFT relaxations from its two sides gave the structures before and after it. Those could stop at 0.05 eV/Å, so either may be a shelf and no true minimum.", "top_above_the_reactants_eV": {"rev-vdW-DF2": 0.5, "r²SCAN+rVV10": 0.51, "optB88-vdW": 0.49, "RPBE": 0.52, "range": "0.03 eV, 6% of their mean size (0.02 eV without RPBE)"}, "reaction_energy_eV": {"rev-vdW-DF2": -1.29, "r²SCAN+rVV10": -1.47, "optB88-vdW": -1.27, "RPBE": -1.4, "range": "0.20 eV, 15% of their mean size (0.20 eV without RPBE)", "signs": "agree"}, "rates": {"about": "By transition-state theory, at kT/h over the highest in free energy of the top and the two sides, with no tunnelling, diffusion or count of equivalent paths. Where two fragments meet, a constant is per site, and is to be multiplied by both coverages. The adsorbate's atoms vibrate harmonically on a rigid slab, with imaginary modes and those under 50 cm⁻¹ raised to that, which understates the entropy of what is loosely bound.", "°C": [200, 300, 400], "forward": {"rev-vdW-DF2_zero_point_change_to_the_top_eV": -0.08, "rev-vdW-DF2_prefactor_over_the_top_at_300_°C_per_s": "1.5e+13", "log10_rate_constant_per_s": {"rev-vdW-DF2": [8.6, 9.5, 10.1], "r²SCAN+rVV10": [8.5, 9.4, 10.0], "optB88-vdW": [8.7, 9.5, 10.1], "RPBE": [8.4, 9.3, 10.0], "range": [0.3, 0.2, 0.1], "range_without_RPBE": [0.2, 0.1, 0.1]}}, "backward": {"rev-vdW-DF2_zero_point_change_to_the_top_eV": -0.05, "rev-vdW-DF2_prefactor_over_the_top_at_300_°C_per_s": "3.7e+12", "log10_rate_constant_per_s": {"rev-vdW-DF2": [-6.0, -2.8, -0.4], "r²SCAN+rVV10": [-8.1, -4.5, -1.9], "optB88-vdW": [-5.8, -2.6, -0.3], "RPBE": [-7.4, -3.9, -1.4], "range": [2.3, 1.9, 1.6], "range_without_RPBE": [2.3, 1.9, 1.6]}}}, "in_rev-vdW-DF2": {"apart": {"CHCO*": "C to 2 Ir; C to 1 Ir", "CH*": "C to 4 Ir", "CO*": "C to 1 Ir"}, "along_the_path": {"before": {"eV_against_the_top_on_the_structures_mesh": -0.49, "parting_C1–C3_Å": 1.48, "bonded": "C to 2 Ir (×2)"}, "top": {"eV_against_the_top_on_the_structures_mesh": 0.0, "parting_C1–C3_Å": 1.86, "bonded": "C to 2 Ir (×2)"}, "after": {"eV_against_the_top_on_the_structures_mesh": -1.67, "parting_C1–C3_Å": 4.16, "bonded": "C to 4 Ir; C to 2 Ir"}}, "at_the_top": {"bonds_to_the_slab_Å": {"C1–Ir(s)": [1.99, 1.99], "C3–Ir(s)": [2.14, 2.14]}, "own_bonds_Å": {"C1–H2": 1.1, "C1–C3": 1.86, "C3–O4": 1.2}, "bader_charge_e": -0.47, "bader_charges_e": {"C1": -0.33, "H2": 0.12, "C3": 0.76, "O4": -1.02}, "work_function_eV": {"clean": 5.81, "with_it": 5.86}, "d_band_centre_of_the_bonded_atoms_when_clean_eV": -2.02, "largest_move_of_a_slab_atom_Å": 0.1, "wavenumbers_cm-1": "697i 92 106 223 275 355 417 644 762 872 1664 3000", "structure_Å": "C1 0.00 0.00 1.47; H2 0.00 -0.29 2.53; C3 0.00 1.86 1.63; O4 0.00 2.25 2.76; Ir(s) 1.37 -0.44 0.10; Ir(s) -1.37 -0.44 0.10; Ir(s) 1.36 2.32 0.04; Ir(s) -1.36 2.32 0.04"}}, "run_times": ["a search for a fragment's poses with the learned potential PET-MAD (84 atoms): 911 s on 16 vCPUs (Intel Xeon).", "a search for a step's saddles with the learned potential PET-MAD (84 atoms): 1,081 s on 16 vCPUs (Intel Xeon).", "rev-vdW-DF2 search for a saddle and its ends in our DFT code, with the learned potential PET-MAD choosing the steps, 2 runs (84 atoms): 585 to 1,095 s each on 16 vCPUs (AMD EPYC, Intel Xeon).", "rev-vdW-DF2 relaxation of a slab in our DFT code (80 atoms): 58 s on 16 vCPUs (Intel Xeon).", "rev-vdW-DF2 single point on a slab in our DFT code, with a search for lower electronic states, 3 runs (80 to 84 atoms): 42 to 414 s each on 16 vCPUs (AMD EPYC).", "r²SCAN+rVV10 single point on a slab in our DFT code, with a search for lower electronic states, 2 runs (80 to 84 atoms): 184 to 204 s each on 16 vCPUs (AMD EPYC).", "optB88-vdW single point on a slab in our DFT code, with a search for lower electronic states, 2 runs (80 to 84 atoms): 99 to 205 s each on 16 vCPUs (Intel Xeon).", "RPBE single point on a slab in our DFT code, with a search for lower electronic states, 2 runs (80 to 84 atoms): 54 to 84 s each on 16 vCPUs (AMD EPYC, Intel Xeon).", "searches for saddles and their ends with a learned potential, and not DFT (84 atoms): 23 s on one shared H100.", "rev-vdW-DF2 force constants of an adsorbate by finite differences in our DFT code (84 atoms): 454 s on 16 vCPUs (AMD EPYC)."]}